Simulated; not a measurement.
{"formula": "SrCd(SeO3)2", "space_group": "P2_1/c", "property": "band gap under pressure", "method": {"name": "r²SCAN, from cells of slightly less and more volume with the shape and atoms relaxed, at 0 K", "program": "dft", "known_error": "In our tests of r²SCAN on nine mostly stiff crystals without moments, the gap's dE/d ln V was on average 1.0 eV from the measured one and its dE/dP 7 meV per GPa, though a soft crystal's error per GPa can be many times that."}, "notes": ["The remaining notes are on the crystal's structure and ground state.", "The gap in r²SCAN is typically 20 to 30% too narrow, by our tests."], "caution": "Some of these results are doubtful; see the notes after them.", "structure": {"cell": {"a": 4.513, "b": 15.142, "c": 10.441, "beta": 112.95}, "sites": [["Sr", "4e", 0.2095, 0.1167, 0.4686], ["Cd", "4e", 0.0303, 0.1484, 0.8001], ["Se", "4e", 0.1352, 0.7024, 0.4205], ["Se", "4e", 0.4479, 0.0064, 0.2235], ["O", "4e", 0.0672, 0.001, 0.218], ["O", "4e", 0.0807, 0.2041, 0.254], ["O", "4e", 0.157, 0.202, 0.0138], ["O", "4e", 0.2246, 0.6869, 0.9378], ["O", "4e", 0.3444, 0.534, 0.107], ["O", "4e", 0.4833, 0.1067, 0.7684]], "relaxed_in": "r²SCAN", "starting_structure": "a measured one from the Crystallography Open Database"}, "values": {"gap_slope_with_pressure_meV_per_GPa": -23.9, "gap_slope_with_log_volume_eV": 0.8, "least_direct_gap_slope_with_log_volume_eV": 0.42, "hydrostatic_bulk_modulus_GPa": 33.4}, "ground_state": {"method": "r²SCAN", "program": "dft", "energy_above_hull_meV_per_atom": 0, "band_gap_eV": 4.74, "magnetic_order": "none"}, "notes_on_the_results": {"notes": ["With 2% less and more volume (steps of 0.02 in ln V), and the shape and atoms relaxed, the pressure changes by +0.69 and −0.64 GPa, which is a bulk modulus of 33.4 GPa. Each 1% of volume changes a by 0.31%, b by 0.27% and c by 0.28%, and the angles too.", "The r²SCAN gap changes by −19 meV when squeezed and by +13 meV when stretched, so dE/d ln V is 0.80 eV and dE/dP is −23.9 meV per GPa.", "The least direct gap changes by −10 meV when squeezed and by +6 meV when stretched, so its dE/d ln V is 0.42 eV and its dE/dP is −12.4 meV per GPa.", "A slope of under 1 eV in the volume is within the method's error, so even its sign is unsure."]}, "run_times": {"this_property": ["r²SCAN relaxation in a fixed cell, 9 runs (40 atoms, 64 k-points): from 65 s (7 steps) to 3.6 min (6 steps) on 16 vCPUs, summing to 18 min.", "r²SCAN single point with band energies, 3 runs (40 atoms, 16 k-points, bands at 56 k-points): 18 to 51 s each on 16 vCPUs, summing to 2.0 min.", "Together these used 5.4 vCPU-hours."]}}